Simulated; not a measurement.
{"formula": "AlSiSe3", "space_group": "P-31m", "property": "doping limits", "method": {"name": "r²SCAN+rVV10 supercells of the charged native defects, at one k-point, corrected for their size, and set against HSE06's band edges", "program": "VASP 6.6.1, with our DFT code for the band edges and the permittivity, and pydefect 0.10.1 for the correction", "known_error": "Where two crystals' limits differed by 0.75 eV or more, the one with the lower value had reached the higher measured carrier density in 26 of 26 p-type pairs, mostly against three oxides, and 36 of 47 n-type ones, and in wide gaps the limits can be too hopeful by 0.7 eV or more."}, "notes": ["The limits are from vacancies of Al, Si and Se; the vacancy of a whole Si₂Se₆ group; interstitial Al, Si and Se; the antisites Al on Si, Al on Se, Si on Al, Si on Se, Se on Al and Se on Si. Net charges are in brackets, with any spin. The elements' usual charges are no guide here, so each is taken with its electrons paired at growing charges of both signs, up to one that is too great for it, and beyond 4 only as far as its ions' full charges lead. Unpaired electrons are tried where one of those states has a level for them. A listed state needn't be the defect's stable one anywhere in the gap, and at a high charge may include carriers that the host traps beside it. A defect that rebuilds its bonds in a way that wasn't calculated may cost less, which would make a limit too hopeful. No group was calculated as an interstitial. The supercell has 60 atoms, and its images lie 10.9 Å apart. There, at one mean-value k-point, away from Γ, VASP relaxed 172 defect structures with PBEsol, and then, with r²SCAN+rVV10, each defect's best at each charge that it held. A relaxation stops, often at its first step in the second functional, once it is predicted to gain under 4 meV more in the first or 8 meV in the second, and that gain is counted. One that runs out of steps may have up to 50 meV left. The size correction (after Kumagai and Oba) uses a static permittivity of 5.2 to 13.8 by axis.", "A limit is the Fermi level at which the first of these native defects costs nothing, and says nothing of whether a dopant dissolves or is shallow.", "The remaining notes are on the crystal's structure and ground state.", "The gap in r²SCAN+rVV10 is typically 20 to 30% too narrow, by our tests."], "structure": {"cell": {"a": 6.278, "c": 6.681}, "sites": [["Al", "2c", "1/3", "2/3", 0], ["Si", "2e", 0, 0, 0.1672], ["Se", "6k", 0.3541, 0, 0.2447]], "relaxed_in": "r²SCAN+rVV10", "starting_structure": "a calculated one, made by putting other elements into a structure from the Materials Project or the Crystallography Open Database and relaxing it with the learned potential PET-OMat"}, "values": {"host_band_gap_eV": 2.51, "p_type_limit_above_valence_band_eV": null, "n_type_limit_below_conduction_band_eV": null, "growth_for_these_limits": "the only one that competing phases leave"}, "ground_state": {"method": "r²SCAN+rVV10", "program": "our DFT code", "energy_above_hull_meV_per_atom": 1, "magnetic_order": "none"}, "notes_on_the_results": {"notes": ["Aligned by the mean electrostatic potential, HSE06's valence-band top lies 0.29 eV below r²SCAN+rVV10's, and its conduction-band bottom 0.12 eV above r²SCAN+rVV10's, whose gap is 2.10 eV with the supercell's settings. HSE06 can make a gap this wide too narrow, and both limits too hopeful. In our tests the limits were up to 0.7 eV too hopeful in main-group oxides and nitrides, and the gaps fell shortest in salts, while those of titanates and a tantalate were about right. The chemical potentials are bounded by the crystal's competing phases, calculated in our DFT code with r²SCAN+rVV10 at 0 K. Any lower form of its own formula is ignored. These energies put the crystal 1 meV per atom above its competing phases of other formulas, which is within the functional's error, so it is taken as level with them, which narrows the chemical potentials' range or fixes them.", "p-type limit: not settled, since the whole cell rearranged around one form of Al on Se (3+), which might pin first. The structures that did settle put it at 0.62 eV or more, counted from the valence-band top into the gap. With the Fermi level at that value, interstitial Al (3+) costs nothing. This is with chemical potentials, counted from the elements at 0 K, of −1.36 eV for Al, 0.00 eV for Si and −0.76 eV for Se, in equilibrium with elemental Si, solid SiSe₂ (structure by analogy) and solid Al₂Se₃ (structure by analogy). The limit depends on how stable solid SiSe₂ and solid Al₂Se₃ really are, for which only a predicted structure was used.", "In that growth, with the Fermi level at the valence-band top, the formation energies, in the order in which the donors would pin it, are −1.86 eV for interstitial Al (3+), −1.33 eV for interstitial Si (4+), −0.84 eV for interstitial Si (3+, spin 1/2), −0.20 eV for Si on Al (+), −0.37 eV for interstitial Si (2+), −0.29 eV for Al on Se (3+), −0.12 eV for interstitial Al (2+, spin 1/2), 0.68 eV for interstitial Se (4+), 0.52 eV for Si on Se (3+, spin 1/2), 0.50 eV for Si on Se (2+), 1.09 eV for Si on Se (4+), 0.67 eV for the Se vacancy (2+), 0.48 eV for Al on Si (+), 1.00 eV for Al on Se (2+, spin 1/2), 2.26 eV for the Si₂Se₆ vacancy (3+, spin 1/2), 1.64 eV for interstitial Se (2+), 1.66 eV for the Si vacancy (2+), 0.91 eV for the Se vacancy (+, spin 1/2), 2.22 eV for Se on Si (2+), 1.55 eV for Si on Se (+, spin 1/2), 1.68 eV for the Si vacancy (+, spin 1/2), 1.77 eV for interstitial Al (+), 1.84 eV for Se on Si (+, spin 1/2), 1.85 eV for Se on Al (+), 1.91 eV for interstitial Se (+, spin 1/2), 2.11 eV for interstitial Si (+, spin 1/2), 2.16 eV for Al on Se (+) and 4.28 eV for the Al vacancy (+, spin 1). Where a defect costs more at a greater charge, by these energies it never takes that charge with the Fermi level in the gap. For the Si₂Se₆ vacancy (2+), a lower form of interstitial Se (2+), interstitial Se (3+) and a lower form of Si on Se (4+) there is only a rough estimate from PBEsol, by which each would pin the Fermi level later. Interstitial Al (3+) has 6 Se at 2.55 to 2.59 Å.", "n-type limit: not settled, since the whole cell rearranged around one form of Se on Si (6−, spin 1), which might pin first. The structures that did settle put it at 0.40 eV or more, counted from the conduction-band bottom into the gap. With the Fermi level at that value, the Si vacancy (2−) costs nothing. This is in the same growth.", "In that growth, with the Fermi level at the conduction-band bottom, the formation energies, in the order in which the acceptors would pin it, are −0.81 eV for the Si vacancy (2−), −0.46 eV for Al on Si (3−), −0.11 eV for the Al vacancy (3−), 0.00 eV for Si on Al (3−), 0.17 eV for Se on Al (5−), 0.21 eV for Al on Si (2−, spin 1/2), 0.14 eV for Al on Si (−), 0.42 eV for Si on Al (2−, spin 1/2), 1.35 eV for Se on Si (6−, spin 1), 0.54 eV for the Al vacancy (2−, spin 1/2), 1.45 eV for Se on Si (5−, spin 1/2), 1.60 eV for interstitial Si (4−), 1.34 eV for the Se vacancy (3−, spin 1/2), 0.46 eV for Si on Al (−), 1.42 eV for interstitial Se (3−, spin 1/2), 1.49 eV for Se on Al (3−), 1.19 eV for the Se vacancy (2−), 1.26 eV for interstitial Se (2−), 1.26 eV for Se on Si (2−), 2.11 eV for interstitial Si (3−, spin 1/2), 3.36 eV for interstitial Al (4−, spin 1/2), 1.75 eV for Se on Al (2−, spin 1/2), 1.83 eV for Si on Se (2−), 4.93 eV for interstitial Se (5−, spin 1/2), 3.05 eV for interstitial Al (3−), 1.02 eV for the Si vacancy (−, spin 1/2), 2.18 eV for interstitial Si (2−), 4.49 eV for interstitial Se (4−), 1.51 eV for the Se vacancy (−, spin 1/2), 1.68 eV for the Al vacancy (−, spin 1), 3.40 eV for interstitial Al (2−, spin 1/2), 1.91 eV for interstitial Se (−, spin 1/2), 1.97 eV for Se on Si (−, spin 1/2), 2.11 eV for Si on Se (−, spin 1/2), 2.35 eV for Se on Al (−), 2.47 eV for interstitial Si (−, spin 1/2), 3.34 eV for interstitial Al (−) and 3.46 eV for Al on Se (−). Where a defect costs more at a greater charge, by these energies it never takes that charge with the Fermi level in the gap. For the Se vacancy (4−), the Si₂Se₆ vacancy (2−), a lower form of interstitial Si (2−), a lower form of interstitial Se (4−), Al on Se (3−), Si on Se (4−) and Se on Si (4−) there is only a rough estimate from PBEsol, by which each would pin the Fermi level later. Around the Si vacancy (2−), one Si atom nearby moves 1.1 Å, to lie between two empty sites, and then has 6 Se at 2.47 to 2.52 Å.", "The Al vacancy (3+), the Al vacancy (2+), the Si vacancy (4+), the Si vacancy (3+), the Se vacancy (4+), the Se vacancy (3+), the Si₂Se₆ vacancy (4+), Al on Si (3+), Al on Si (2+), Al on Se (5+), Si on Al (3+), Si on Al (2+), Si on Se (6+), Si on Se (5+), Se on Al (3+), Se on Al (2+), Se on Si (4+) and Se on Si (3+) are left out, since each doesn't hold that charge here, and takes electrons from the valence band or from distant atoms. The Si vacancy (4−), the Si vacancy (3−), the Si₂Se₆ vacancy (4−) and Se on Al (4−) are left out, since each doesn't hold that charge here, and gives electrons to the conduction band or to distant atoms. Whether a defect holds a charge was tested only in PBEsol or r²SCAN, so a state that is left out might be held with the Fermi level between r²SCAN's band edge and HSE06's. A hole or an electron in a wide orbital that is made of a band's own states is taken to move with that band's edge from r²SCAN to HSE06. The formation energies above include that change, which is 1.17 eV for the Al vacancy (+, spin 1), 0.59 eV for the Si vacancy (2+), 0.29 eV for the Si vacancy (+, spin 1/2), 0.29 eV for the Si₂Se₆ vacancy (3+, spin 1/2), 0.12 eV for interstitial Si (+, spin 1/2), 0.59 eV for Si on Se (4+), 0.29 eV for Si on Se (3+, spin 1/2), 0.59 eV for Se on Si (2+) and 0.29 eV for the Si vacancy (−, spin 1/2)."]}, "run_times": {"this_property": ["Our DFT code, r²SCAN single point, 2 runs (10 atoms): 6 s (4×4×4 k-mesh) and 8 s (192 k-points) on 4 vCPUs.", "Our DFT code, r²SCAN single point with band energies, 3 runs (10 atoms, 4×4×4 k-mesh): from 7 s (bands at 36 k-points) to 23 s (bands at 54 k-points) on 4 vCPUs, summing to 46 s.", "Our DFT code, HSE06 single point with band energies (10 atoms, 4×4×4 k-mesh, bands at 3 k-points): 48 s on 16 vCPUs (AMD EPYC).", "Our DFT code, r²SCAN single point with band energies (10 atoms, 96 k-points, bands at 4 k-points): 12 s on 4 vCPUs (Intel Xeon).", "Our DFT code, r²SCAN DFPT Γ-point phonons, permittivity and Born charges with their ground state (10 atoms, 81 k-points, 375-point k-mesh for the density and further k-points of its own for the field's response): 44 s on 16 vCPUs (AMD EPYC).", "pydefect, finite-size charge corrections, 241 runs: 2 to 4 s each on 4 vCPUs, summing to 8.5 min.", "Our DFT code, r²SCAN DFPT permittivity and Born charges with their ground state (10 atoms, 81 k-points, 375-point k-mesh for the density and further k-points of its own for the field's response): 67 s on 4 vCPUs (AMD EPYC 9R45).", "Our DFT code, RPA@r²SCAN dielectric matrix at one q-point with its ground state (10 atoms, 3 k-points, 951 empty bands, 150 eV screening cutoff): 26 s on 16 vCPUs (Intel Xeon).", "Our DFT code, DD-RSH-CAM single point (10 atoms, 4×4×4 k-mesh): 19 s on 16 vCPUs (AMD EPYC).", "Our DFT code, DD-RSH-CAM's screened stand-in single point with band energies (10 atoms, 4×4×4 k-mesh, bands at 3 k-points): 64 s on 16 vCPUs (AMD EPYC).", "Its runs, timed or not, include those on the perfect crystal, and any on an element, but not those behind its hull of competing phases."]}}